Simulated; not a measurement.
{"formula": "CdZnSe2", "space_group": "R3m", "property": "Seebeck coefficient against doping and temperature", "of": {"carriers": "holes"}, "method": {"name": "Boltzmann equation at a constant relaxation time, on r²SCAN's bands with spin–orbit coupling and without rVV10", "program": "The DFT code and BoltzTraP2 26.3.1"}, "notes": ["BoltzTraP2 interpolated the bands from 157 k-points that symmetry leaves distinct, and misses further points near the edges by about 1 meV.", "Each mass is that of one parabolic band with as many holes and the same conductivity or Seebeck coefficient.", "The values without an axis are for grains of all orientations side by side.", "While one sign of carrier conducts, the coefficient depends on how the relaxation time changes with energy, and not on its length. The second set of values has scattering in proportion to the density of states, which in doped crystals missed measurements by more, nearly always falling short, and sometimes had the wrong sign.", "Doping only moves the Fermi level in the static crystal's bands, which is crude at 10²¹ per cm³. Phonon drag and polarons are left out, and whether the crystal can be so doped or so heated isn't calculated.", "The remaining notes are on the crystal's structure and ground state.", "The gap in r²SCAN+rVV10 is typically 20 to 30% too narrow, by our tests."], "caution": "Some of these results are doubtful; see the notes after them.", "structure": {"cell": {"a": 4.135, "c": 20.51}, "sites": [["Cd", "3a", 0, 0, 0], ["Zn", "3a", 0, 0, 0.4974], ["Se", "3a", 0, 0, 0.1282], ["Se", "3a", 0, 0, 0.6161]], "relaxed_in": "r²SCAN+rVV10", "starting_structure": "a calculated one from the Materials Project"}, "values": {"net_doping_per_cm3": [1e+18, 1e+19, 1e+20, 1e+21], "seebeck_coefficient_microvolt_per_K": {"300 K": [430, 247, 123, 45], "600 K": [582, 387, 215, 88], "900 K": [660, 467, 279, 128]}, "seebeck_coefficient_with_scattering_by_density_of_states_microvolt_per_K": {"300 K": [330, 147, 44, 18], "600 K": [462, 269, 112, 38], "900 K": [456, 349, 172, 62]}, "seebeck_coefficient_by_axis_microvolt_per_K": {"a": {"300 K": [425, 241, 119, 45], "600 K": [576, 382, 211, 86], "900 K": [656, 463, 276, 124]}, "c": {"300 K": [480, 292, 146, 47], "600 K": [614, 418, 233, 96], "900 K": [678, 489, 297, 142]}}, "conductivity_over_relaxation_time_1e18_per_ohm_m_s": {"300 K": [0.048, 0.45, 3.4, 27], "600 K": [0.035, 0.35, 3.2, 26], "900 K": [0.03, 0.3, 2.9, 25]}, "conductivity_over_relaxation_time_by_axis_1e18_per_ohm_m_s": {"a": {"300 K": [0.065, 0.59, 4.3, 33], "600 K": [0.045, 0.44, 4.0, 32], "900 K": [0.038, 0.38, 3.6, 31]}, "c": {"300 K": [0.015, 0.15, 1.6, 15], "600 K": [0.016, 0.16, 1.6, 15], "900 K": [0.015, 0.15, 1.5, 15]}}, "undoped_seebeck_coefficient_microvolt_per_K": {"600 K": -701, "900 K": -471}, "undoped_seebeck_coefficient_with_scattering_by_density_of_states_microvolt_per_K": {"600 K": -938, "900 K": -624}, "undoped_seebeck_coefficient_by_axis_microvolt_per_K": {"a": {"600 K": -634, "900 K": -428}, "c": {"600 K": -858, "900 K": -570}}, "undoped_conductivity_over_relaxation_time_1e18_per_ohm_m_s": {"600 K": 6.4e-05, "900 K": 0.0047}, "undoped_conductivity_over_relaxation_time_by_axis_1e18_per_ohm_m_s": {"a": {"600 K": 6.8e-05, "900 K": 0.0049}, "c": {"600 K": 5.8e-05, "900 K": 0.0043}}, "undoped_carriers_of_each_sign_per_cm3": {"600 K": 260000000000000.0, "900 K": 2.1e+16}, "fermi_level_below_the_valence_band_top_eV": {"300 K": [-0.06, 0.0, 0.09, 0.29], "600 K": [-0.2, -0.08, 0.05, 0.28], "900 K": [-0.37, -0.19, 0.0, 0.26]}, "conductivity_mass_in_electron_masses": {"300 K": [0.58, 0.63, 0.83, 1.0], "600 K": [0.8, 0.81, 0.89, 1.1], "900 K": [0.93, 0.93, 0.97, 1.1]}, "seebeck_mass_in_electron_masses": {"300 K": [0.61, 0.66, 1.0, 1.5], "600 K": [0.99, 1.0, 1.2, 1.6], "900 K": [1.3, 1.3, 1.3, 1.6]}, "highest_power_factor_over_relaxation_time_1e10_W_per_m_K2_s": {"300 K": 6.5, "600 K": 21, "900 K": 41}, "doping_at_that_power_factor_per_cm3": {"300 K": 4e+20, "600 K": 6e+20, "900 K": 1e+21}, "seebeck_coefficient_at_that_power_factor_microvolt_per_K": {"300 K": 76, "600 K": 109, "900 K": 128}, "with_a_coefficient_of_at_least_100_microvolt_per_K": {"highest_power_factor_over_relaxation_time_1e10_W_per_m_K2_s": {"300 K": 6.0}, "doping_at_that_power_factor_per_cm3": {"300 K": 2e+20}, "seebeck_coefficient_at_that_power_factor_microvolt_per_K": {"300 K": 101}}, "gap_of_these_bands_eV": 1.11}, "ground_state": {"method": "r²SCAN+rVV10", "program": "dft", "energy_above_hull_meV_per_atom": 27, "magnetic_order": "none"}, "notes_on_the_results": {"notes": ["The bands have a gap of 1.11 eV, against a gap of 1.23 eV without spin–orbit coupling.", "Within 0.3 eV of their top, the valence bands have maxima at Γ (one valley) and at Γ (one valley, 0.12 eV lower).", "The undoped values hang on the gap, and the coefficient above all on the assumption that electrons and holes have the same relaxation time. At 600 and 900 K they hold only for a perfect crystal, since a real one's defects can outnumber so few carriers. At 600 K the coefficient can be tens of μV/K off, since the sums count no state over 18 kT from the Fermi level. At 300 K the gap is too wide for the sums to give them.", "The highest power factor is sought among the dopings of 10¹⁷ to 10²¹ per cm³ that give the coefficient the carriers' own sign, and leave the Fermi level within 0.5 eV of the gap. At 900 K it is still rising at one of those limits. At 300 K its coefficient is under 100 μV/K in size, so the carriers' own conduction of heat would leave a poor thermoelectric.", "The remaining notes are on the crystal's structure and ground state.", "Another structure of this formula, one built by analogy in space group I-42d, lies 23 meV per atom below the crystal."], "on_the_method": {"known_error": "In our only tests with gaps over 1 eV in r²SCAN, on three oxides and TiCoSb, whose gaps reach 2.2 eV, it fell short of all 14 measured coefficients, typically by a third."}}, "run_times": {"this_property": ["r²SCAN single point, 2 runs (4 atoms): 5 s (108 k-points) and 7 s (392 k-points) on 4 vCPUs (AMD EPYC).", "r²SCAN single point with band energies, 2 runs (4 atoms, 108 k-points): 4 s (bands at 3 k-points) and 7 s (bands at 68 k-points) on 4 vCPUs (AMD EPYC).", "r²SCAN+SOC single point with band energies, 4 runs (4 atoms, 108 k-points): from 13 s (bands at 18 k-points) to 25 s (bands at 74 k-points) on 4 vCPUs (AMD EPYC), summing to 77 s.", "BoltzTraP2, band interpolation and Boltzmann transport (4 atoms, 10 bands, 157 irreducible k-points): 22 s on 4 vCPUs (AMD EPYC).", "BoltzTraP2, band interpolation and search for valleys (4 atoms, 10 bands, 157 irreducible k-points): 23 s on 4 vCPUs (AMD EPYC).", "Together these used 9.7 vCPU-minutes."]}}